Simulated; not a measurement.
{"formula": "Ba2In2As3", "space_group": "C2/m", "property": "relaxed structure and formation energy", "method": {"name": "r²SCAN+rVV10", "program": "dft"}, "notes": ["A learned potential took the relaxation's first steps, and DFT finished it. No distortion of lower symmetry was looked for, except any that an order of spins or orbitals brings, so the crystal may be unstable against one.", "The hull is built from a list of measured and predicted phases of these elements, in the same method. Most of those were relaxed by a learned potential and then loosely by DFT, which in a few left the potential's cell as it was.", "The states at the Fermi level are averaged over about 0.1 eV.", "A label such as Ba1 counts that element's sites, in the structure's order.", "The formation energy is relative to bcc Ba, fcc In and grey As.", "Our list of phases has no other structure of this formula, so none was compared."], "structure": {"cell": {"a": 16.791, "b": 4.459, "c": 13.913, "beta": 125.34}, "sites": [["Ba", "4i", 0.101, 0, 0.4705], ["Ba", "4i", 0.2408, 0, 0.8442], ["In", "4i", 0.0978, 0, 0.1685], ["In", "4i", 0.4554, 0, 0.1969], ["As", "4i", 0.1012, 0, 0.9487], ["As", "4i", 0.3475, 0, 0.6861], ["As", "4i", 0.4094, 0, 0.3459]], "relaxed_in": "r²SCAN+rVV10", "before_relaxation": {"source": "a calculated one from the Alexandria database", "space_group": "C2/m", "cell": {"a": 17.004, "b": 4.605, "c": 14.029, "beta": 126.34}, "sites": [["Ba", "4i", 0.1048, 0, 0.4676], ["Ba", "4i", 0.2355, 0, 0.8386], ["In", "4i", 0.0967, 0, 0.1659], ["In", "4i", 0.4519, 0, 0.1906], ["As", "4i", 0.1049, 0, 0.9558], ["As", "4i", 0.3488, 0, 0.6918], ["As", "4i", 0.4238, 0, 0.36]]}}, "values": {"formation_energy_eV_per_atom": -0.907, "energy_above_hull_meV_per_atom": 76, "cohesive_energy_eV_per_atom": 3.61, "band_gap_eV": 0.0, "states_at_fermi_level_per_eV_per_atom": 0.07, "unenhanced_sommerfeld_coefficient_mJ_per_K2_per_mol_of_atoms": 0.17, "density_g_per_cm3": 5.7, "volume_Å3_per_atom": 30.35, "magnetic_order": "none", "dimensions_of_bonding": 3, "is_polar": false, "nearest_neighbours_Å": {"In–As": 2.6, "Ba–As": 3.26}, "neighbours": {"Ba1": "7 As at 3.43 to 3.56 Å", "Ba2": "6 As at 3.26 to 3.55 Å [BaAs₆ octahedron, angles 82 to 96°]", "In1": "4 As (1 at 2.74, 2 at 2.79 and 1 at 3.09 Å) [InAs₄, with angles of 97, 102, 106 and 122°]", "In2": "4 As (1 at 2.60, 1 at 2.71 and 2 at 2.78 Å) [InAs₄ tetrahedron, angles 103 to 117°]", "As1": "4 In (1 at 2.74, 2 at 2.78 and 1 at 3.09 Å) and 3 Ba (2 at 3.39 and 1 at 3.40 Å)", "As2": "3 In (1 at 2.71 and 2 at 2.79 Å) and 4 Ba (1 at 3.43, 1 at 3.55 and 2 at 3.56 Å)", "As3": "1 In at 2.60 Å and 6 Ba (2 at 3.26, 2 at 3.45 and 2 at 3.47 Å)"}, "shortest_distances_of_other_pairs_Å": {"In–In": 3.45, "Ba–In": 3.59, "Ba–Ba": 3.92}, "lowest_mixture_of_other_formulas": [{"formula": "Ba3In2As4", "space_group": "C2/c", "share_of_atoms": 0.643, "formation_energy_eV_per_atom": -1.081, "structure_is_by_analogy": true}, {"formula": "BaIn2As2", "space_group": "P2_1/m", "share_of_atoms": 0.357, "formation_energy_eV_per_atom": -0.805, "structure_is_by_analogy": true}], "energy_above_that_mixture_meV_per_atom": 76}, "notes_on_the_results": {"notes": ["Through its 7 As, Ba1 shares faces with 4 Ba, edges with 5 Ba and 3 In, and corners with 6 Ba and 7 In. Through its 6 As, Ba2 shares a face with 1 Ba, edges with 5 Ba and 5 In, and corners with 6 Ba (Ba–As–Ba 134 to 156°) and 7 In. Through its 4 As, In1 shares edges with 3 Ba and 3 In, and corners with 8 Ba and 4 In (In–As–In 106 to 122°). Through its 4 As, In2 shares edges with 5 Ba and 2 In, and corners with 6 Ba and 4 In (In–As–In 106 to 122°).", "No moments survive from a start with parallel spins.", "It has no gap, as the valence and conduction bands overlap, by at least 0.21 eV."], "on_the_method": {"known_error": "On compounds with a large volume per atom in our tests, it missed measured formation enthalpies by 0.06 eV per atom and volumes by 1.7% on average. Its competing phases and elements may have used any of our builds. Put on one zero, their energies agreed within 0.13 meV per atom in nine of ten, but about one magnetic run in fifty ended in another state."}}, "run_times": {"relaxation_and_ground_state": ["The learned potential PET-MAD, first guess at the structure, which DFT may not use (14 atoms): 15 s on 4 vCPUs (Intel Xeon).", "r²SCAN+rVV10 single point (14 atoms, 20 k-points, spin-polarised): 47 s on 4 vCPUs (Intel Xeon).", "r²SCAN+rVV10 single point, 3 runs (14 atoms): from 4 s (108 k-points, light settings) to 10 s (216 k-points) on 16 vCPUs (AMD EPYC), summing to 22 s.", "r²SCAN+rVV10 relaxation (14 atoms, 108 k-points, 10 steps): 22 s on 16 vCPUs (AMD EPYC).", "r²SCAN+rVV10 single point with band energies, 3 runs (14 atoms, 108 k-points): from 13 s (bands at 178 k-points) to 17 s (bands at 19 k-points) on 16 vCPUs, summing to 43 s.", "Together these used 27 vCPU-minutes."]}}